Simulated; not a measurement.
{"formula": "Zr2Fe3Si", "space_group": "P6_3/mmc", "property": "magnetic moments under pressure", "method": {"name": "r²SCAN, from cells of slightly less and more volume with the shape and atoms relaxed, at 0 K", "program": "dft", "known_error": "In our tests of r²SCAN on three strongly magnetic metals, the net moment's fall with pressure was within 12% of the measured one in two of them, but three times too small in YFe₂, and in 29 crystals whose d ln m/d ln V was 1 or more, another meta-GGA found no magnetic order in half, and typically differed by a factor of two in the rest."}, "notes": ["The remaining notes are on the crystal's structure and ground state.", "r²SCAN can give a metal moments that are too large, or that the real one lacks, and can choose the wrong order."], "values": {"log_moment_slope_with_log_volume": 1.77, "hydrostatic_bulk_modulus_GPa": 145}, "structure": {"cell": {"a": 4.982, "c": 8.166}, "sites": [["Zr", "4f", "1/3", "2/3", 0.0631], ["Fe", "6h", 0.8307, 0.6614, 0.25], ["Si", "2a", 0, 0, 0]], "relaxed_in": "r²SCAN", "starting_structure": "a calculated one from the Materials Project"}, "ground_state": {"method": "r²SCAN", "program": "dft", "energy_above_hull_meV_per_atom": 0, "magnetic_order": "ferrimagnetic"}, "notes_on_the_results": {"notes": ["With 2% less and more volume (steps of 0.02 in ln V), and the shape and atoms relaxed, in the same magnetic order, the pressure changes by +3.05 and −2.77 GPa, which is a bulk modulus of 145 GPa. Each 1% of volume changes a by 0.31% and c by 0.38%.", "The integral of the spin density's size, which is 1.51 μB per atom, changes by −3.52% when squeezed and by +3.57% when stretched, so d ln m/d ln V is 1.77. The net moment changes by −0.072 and +0.073 μB per formula unit."]}, "run_times": {"this_property": ["r²SCAN relaxation in a fixed cell, 5 runs (12 atoms, 600 k-points, spin-polarised): from 18 s (1 step) to 23 s (3 steps) on 16 vCPUs (AMD EPYC), summing to 1.7 min."]}}